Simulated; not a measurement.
{"formula": "Y4Pt3Zn", "space_group": "Pmm2", "property": "orbital make-up of the electronic states", "method": {"name": "r²SCAN, with Löwdin's projections of the states", "program": "our DFT code", "known_error": "In our tests on 61 crystals, our DFT code and VASP agreed within 0.05 eV on a centre and 1 point on a share nine times in ten, but another choice of orbitals often changes a share by 10 to 60% of itself, and typically moves a centre by 0.1 eV, or by 0.3 for an early metal's d and 0.7 for a metal's p."}, "notes": ["Our DFT code projects the states on free atoms' orbitals, made orthogonal by Löwdin's method, and our own script averages over energy, so counts and shares are approximate.", "A shell's centre is the mean energy of the middle 80% of its filled states, over all its element's atoms, and its marks are the means around their 10% and 90% points. Its count includes its share of the bonds, so a formally empty shell has one too.", "In our tests against measurement (in arXiv:1505.05245 and arXiv:2007.11150), r²SCAN put the d states of Zn and Cd 1.6 to 3.2 eV too high.", "Energies are from the Fermi level, and states are counted down to −12 eV, or −17 for Y 4d and Zn 3d. A shell may have gaps between its marks, so its centre is a mean and needn't be a level. Weight in a distant band can pull a mark far out, and the centre too.", "Densities of states are of both spins, and are converged to about 5%, except beside narrow peaks and in dips. Those at the Fermi level are averaged over about 0.1 eV, so beside a steep edge they take in its tail.", "The rest of the states lies in shells that aren't named, such as most elements' outer s, or in no orbital, as between the atoms. Most metals' empty p shells aren't projected on, so their neighbours' counts and shares take in part of that weight.", "The d shell of Y is wide enough to take in part of the neighbours' states, so its weight in the filled states and at the Fermi level can be too high.", "These states are calculated without spin–orbit coupling, which would split Pt 5d."], "structure": {"cell": {"a": 3.796, "b": 4.451, "c": 10.613}, "sites": [["Y", "1a", 0, 0, 0], ["Y", "1b", 0, 0.5, 0.2865], ["Y", "1c", 0.5, 0, 0.5027], ["Y", "1d", 0.5, 0.5, 0.7721], ["Pt", "1a", 0, 0, 0.7283], ["Pt", "1b", 0, 0.5, 0.5532], ["Pt", "1c", 0.5, 0, 0.2147], ["Zn", "1d", 0.5, 0.5, 0.0662]], "relaxed_in": "r²SCAN", "starting_structure": "a calculated one from the Alexandria database"}, "values": {"filled_shells": {"Y 4d": {"electrons_per_atom": 2.1, "centre_eV": -2.42, "lower_mark_eV": -4.9, "upper_mark_eV": -0.3}, "Pt 5d": {"electrons_per_atom": 9.0, "centre_eV": -3.48, "lower_mark_eV": -4.6, "upper_mark_eV": -2.4}, "Zn 3d": {"electrons_per_atom": 9.9, "centre_eV": -7.44, "lower_mark_eV": -7.5, "upper_mark_eV": -7.4}}, "states_at_the_fermi_level_per_eV_per_atom": 0.57, "mean_states_per_eV_per_atom_in_ranges_from_the_fermi_level": {"−1.5 to 0 eV": 0.47, "−0.3 to 0 eV": 0.62, "0 to 0.3 eV": 0.64, "0 to 1.5 eV": 0.71}, "shares_at_the_fermi_level_percent": {"Y 4d": 65, "Pt 5d": 7, "the rest": 27}, "states_at_the_fermi_level_per_eV_per_atom_of_its_element": {"Y 4d": 0.74, "Pt 5d": 0.1, "Zn 3d": 0.008}}, "ground_state": {"method": "r²SCAN", "program": "our DFT code", "energy_above_hull_meV_per_atom": 0, "magnetic_order": "none"}, "notes_on_the_results": {"notes": ["Within 1.5 eV of the Fermi level the density of states, per eV and atom and averaged over about 0.1 eV, is highest (0.88) at +0.65 eV. Within 1.5 eV of the Fermi level it is lowest (0.17) at the lower end of that range."]}, "run_times": {"this_property": ["Our DFT code, r²SCAN single point with density of states (8 atoms, 288 k-points, 1,785-point k-mesh for the density of states): 38 s on 16 vCPUs (AMD EPYC)."]}}